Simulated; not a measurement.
{"formula": "La2Rh3ZnSb4", "space_group": "P-4m2", "property": "orbital make-up of the electronic states", "method": {"name": "r²SCAN, with Löwdin's projections of the states", "program": "our DFT code", "known_error": "In our tests on 61 crystals, our DFT code and VASP agreed within 0.05 eV on a centre and 1 point on a share nine times in ten, but another choice of orbitals often changes a share by 10 to 60% of itself, and typically moves a centre by 0.1 eV, or by 0.3 for an early metal's d and 0.7 for a metal's p."}, "notes": ["Our DFT code projects the states on free atoms' orbitals, made orthogonal by Löwdin's method, and our own script averages over energy, so counts and shares are approximate.", "A shell's centre is the mean energy of the middle 80% of its filled states, over all its element's atoms, and its marks are the means around their 10% and 90% points. Its count includes its share of the bonds, so a formally empty shell has one too.", "In our tests against measurement (in arXiv:1505.05245 and arXiv:2007.11150), r²SCAN put the d states of Zn and Cd 1.6 to 3.2 eV too high.", "Energies are from the Fermi level, and states are counted down to −12 eV, or −17 for La 5d, Zn 3d, Sb 5s and Sb 5p. A shell may have gaps between its marks, so its centre is a mean and needn't be a level. Weight in a distant band can pull a mark far out, and the centre too.", "Densities of states are of both spins, and are converged to about 5%, except beside narrow peaks and in dips. Those at the Fermi level are averaged over about 0.1 eV, so beside a steep edge they take in its tail.", "The rest of the states lies in shells that aren't named, such as most elements' outer s, or in no orbital, as between the atoms. Most metals' empty p shells aren't projected on, so their neighbours' counts and shares take in part of that weight.", "The d shell of La is wide enough to take in part of the neighbours' states, so its weight in the filled states and at the Fermi level can be too high.", "The f shell of La is empty in the free atom, so its count is mixed in from other states, and its weight in the filled states and at the Fermi level depends much on the projection.", "These states are calculated without spin–orbit coupling, which would split Sb 5p."], "values": {"filled_shells": {"La 5d": {"electrons_per_atom": 2.2, "centre_eV": -2.53, "lower_mark_eV": null, "upper_mark_eV": -0.4}, "La 4f": {"electrons_per_atom": 0.2, "centre_eV": -1.6, "lower_mark_eV": -4.8, "upper_mark_eV": -0.2}, "Rh 4d": {"electrons_per_atom": 8.5, "centre_eV": -2.61, "lower_mark_eV": -4.7, "upper_mark_eV": -1.0}, "Zn 3d": {"electrons_per_atom": 10.0, "centre_eV": -7.99, "lower_mark_eV": -8.1, "upper_mark_eV": -7.8}, "Sb 5s": {"electrons_per_atom": 1.5, "centre_eV": -10.2, "lower_mark_eV": -11.5, "upper_mark_eV": -5.4}, "Sb 5p": {"electrons_per_atom": 3.4, "centre_eV": -3.8, "lower_mark_eV": -6.1, "upper_mark_eV": -1.0}}, "states_at_the_fermi_level_per_eV_per_atom": 0.44, "mean_states_per_eV_per_atom_in_ranges_from_the_fermi_level": {"−1.5 to 0 eV": 0.67, "−0.3 to 0 eV": 0.45, "0 to 0.3 eV": 0.41, "0 to 1.5 eV": 0.41}, "shares_at_the_fermi_level_percent": {"Rh 4d": 33, "Sb 5p": 24, "La 5d": 22, "Sb 5s": 5, "La 4f": 5, "the rest": 10}, "states_at_the_fermi_level_per_eV_per_atom_of_its_element": {"La 5d": 0.49, "La 4f": 0.11, "Rh 4d": 0.49, "Zn 3d": 0.01, "Sb 5s": 0.059, "Sb 5p": 0.27}}, "structure": {"cell": {"a": 4.578, "c": 10.569}, "sites": [["La", "2g", 0, 0.5, 0.251], ["Rh", "1a", 0, 0, 0], ["Rh", "2g", 0, 0.5, 0.619], ["Zn", "1b", 0.5, 0.5, 0], ["Sb", "1c", 0.5, 0.5, 0.5], ["Sb", "1d", 0, 0, 0.5], ["Sb", "2g", 0, 0.5, 0.8648]], "relaxed_in": "r²SCAN", "starting_structure": "a calculated one from the Alexandria database"}, "ground_state": {"method": "r²SCAN", "program": "our DFT code", "energy_above_hull_meV_per_atom": 69, "magnetic_order": "none"}, "notes_on_the_results": {"notes": ["Part of La 5d lies far down, among the s bands, which pull its lower mark down to −7.9 eV, so that isn't given as a value.", "Within 1.5 eV of the Fermi level the density of states, per eV and atom and averaged over about 0.1 eV, is highest (0.95) at −1.30 eV. It stays above half of that from −2.83 to −0.48 eV, which reaches beyond those 1.5 eV. Within 1.5 eV of the Fermi level it is lowest (0.26) at +0.85 eV."]}, "run_times": {"this_property": ["Our DFT code, r²SCAN single point with density of states (10 atoms, 256 k-points, 1,372-point k-mesh for the density of states): 43 s on 16 vCPUs (AMD EPYC)."]}}